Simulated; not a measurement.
{"film": "amorphous In–Zn oxide (In:Zn = 1:3)", "defect": "one N in place of an O", "series": "N atoms in place of O in amorphous In–Zn oxide (In:Zn = 1:3), from site to site", "method": "Plane-wave PAW DFT in our DFT code, at the one k-point (¼, ¼, ¼) and at the film's own fixed lattice. r²SCAN found the structures, with the middle of a smooth cutoff at 330 eV in the searches and then at 540 eV. HSE06, DD-PBE0 and HISS are single points at those structures, at 510 eV. DD-PBE0 has 1/ε∞ = 0.252 of exact exchange, by the film's calculated ε∞, and HISS is a double range-separated hybrid. An even number of electrons was relaxed without spin, and then tested for a lower magnetic state in r²SCAN, but not in the hybrids. \"HSE06, relaxed\" is no single point, but has each structure converged again in HSE06. At each charge DFT relaxed starting structures about the site. Where a first round of those gave a form of the wanted sort, with an even number of electrons, a learned potential proposed more. The lowest form of that sort was taken, which needn't be the lowest in the cell. Where hops were searched, it then settled, step by step, into any lower minimum that it reaches with its charge kept, either over less than 0.2 eV or, if that minimum is no hop away, by a way no higher than its lowest hop. The film wasn't annealed about it. At −1 it's the ion N³⁻ at the chosen O's site, or within 2.5 Å of it. At 0 that N has one hole, and at +1 it's bonded to a neighbouring O, wherever the two then lie. A lone N with two holes, or one that is bonded to several O, wasn't searched. A single hole counts as trapped if two atoms have at least 0.45 of its spin in r²SCAN, by Hirshfeld's moments. r²SCAN tends to spread a hole, and to distort the film too little about it. It may find none where a hybrid would, and the hybrids' single points may bind one too weakly. That, or a missed form, would make the correlation energy U too low. A formation energy has the Fermi level at the same method's conduction edge, counts N from ½N₂ and O from ½O₂ at rest, and has Kumagai and Oba's correction for a charge's images. A level (q/q′) is the Fermi level at which those charges' lowest forms tie. Unless they say otherwise, levels are counted from the same method's conduction edge in the perfect cell, with its atoms at rest, so a positive one is in the band. The valence edge is that cell's highest filled level, and a level under it means that the holes would rather be in the band. Two charges' forms may lie at different places, and what is calculated from both then includes the energy of that move. The edges are from a 2×2×2 mesh through Γ. Electrons that spread over more than a quarter of the atoms are the band's, and give no value. Atoms' charges and spins, lengths and harmonic wavenumbers are r²SCAN's, the last with all but the defect's own atoms held. A free energy adds the ideal gases, those atoms' modes and an O₂'s spin states, less the chosen O's three modes for each O of the film that those atoms include or replace, and no other change in the film's vibrations or edges. To see whether the glass itself had relaxed, each of r²SCAN's forms was undone and relaxed, which can miss a gain. A form one hop away wasn't, and may include one. It's the end of a hop that was recorded, and others may end lower. In, Ga and Zn count as bonded to O, F or N within 2.65, 2.35 and 2.5 Å, and to Cl within 0.35 more. Two anions are bonded within 2.1 Å, or 2.3 with Cl. A metal's count of O leaves out an added O₂. Its bond to O is broken or made if it passes that length by 0.15 Å on both sides. Coordinates are in Å from the middle of the defect's anions, or from the O that has most of a lone hole, as are a form's distances to the chosen site and to other forms. The film's change leaves out any atom that is added or taken out, with its bonds.", "film's_making": "The film is modelled by 7 cubic, periodic and stoichiometric cells of 153 atoms, with no surface and no hydrogen of their own. A learned potential cooled each from a melt, at 30 K/ps from 1,900 to 700 K, at no pressure. Most compositions were cooled more slowly, but those like this one then tend to crystallise. 3 more of this film's cells were dropped for beginning to crystallise. r²SCAN relaxed the cells to zero pressure, though a cube keeps a shear stress of about 1 GPa, and aged them: it put a vacancy (neutral, and +2) or a proton at each O, or a hydride beside each metal atom, relaxed, undid that and relaxed again, and kept any form that was over 0.04 eV lower with no O–O or metal–metal bond. A wider search can still find lower ones. A sputtered or ALD film isn't made so, and its structure may differ.", "known_errors": "At 30 sites of ten such defects in three compositions, r²SCAN's search was repeated with up to twice the starts and other random shakes. Of their 55 forms, 51 kept their energy within 0.05 eV. The other four differed by 0.3 to 0.5 eV (20 to 35% of r²SCAN's mean gap), two each way, so a search can miss a lower form. In cells four times as large, relaxed again in r²SCAN at the lower cutoff and with no new search, 55 formation energies moved by 0.13 eV, and 39 levels by 0.12 (root mean squares; both about 9% of that gap). Those of charged added O, of two holes and of two trapped electrons moved by up to 0.5. At the same structures, 16 r²SCAN levels differed in VASP by 0.04 eV, and 47 formation energies by 0.08 (root mean squares; 3 and 6% of that gap). From each method's conduction edge, 27 two-electron levels of added O, and of N, F or Cl in an O's place, lay on average 0.60 eV higher in r²SCAN than in the RPA with G₀W₀'s edge, and 0.42 higher in HSE06 (20 and 14% of G₀W₀'s gap). DD-PBE0's and HISS's differed from the RPA's by 2 and 4% of it (root mean squares).", "lab_check": "No energy or level of this defect in an amorphous film was compared with a measurement, so those and their trends with composition are unchecked. In crystals, the enthalpies of making Zn₃N₂, GaN and InN from their metals' oxides and N₂, with O₂ given off, were compared with measured ones, at 298 K and with r²SCAN's harmonic modes. HSE06's were 8% too low (0.39 eV for each N; a root mean square), which misses our bar of 0.2 eV, DD-PBE0's 8%, r²SCAN's 6% and HISS's 3%. HSE06's changes between metals were off by 22% of the measured changes, within our bar of 50%. In crystalline ZnO, the (0/−1) level's depth under the conduction edge was compared with a measured optical threshold. HSE06's was 45% too shallow (0.95 eV), which misses our bar of 0.3 eV, r²SCAN's 72%, DD-PBE0's 30% and HISS's 27%, though a threshold can overstate a level's depth. There HSE06 puts most of the neutral form's hole on N, as is observed. The level's change between oxides is unchecked. HSE06's gap of amorphous InGaZnO₄ is 21% under measured ones, and DD-PBE0's and HISS's are 8 to 9% over.", "cell": {"atoms": "In18 Zn54 O81", "side_Å": 12.4, "film's_density_g/cm³": 6.03}, "site": "cell 5, site 138 (In3Zn), an O that was chosen at random, apart from its cell's others", "that_O_in_the_perfect_film": {"its_metals_(and_how_many_O_each_has)": "In at 2.08 Å (5 O), In at 2.11 Å (5 O), Zn at 2.15 Å (4 O), In at 2.35 Å (6 O)", "Bader_charge_e": -1.25, "electron's_potential_energy_over_the_mean_at_O_eV": -0.06, "atoms_within_3.5_Å_of_it_xyz": "O 0.00 0.00 0.00; In -1.83 0.03 -0.99; In 1.12 0.36 -1.75; Zn 1.01 -1.46 1.22; In -0.10 1.75 1.57; O 1.17 0.26 2.18; O -0.70 1.55 -2.19; O 0.33 -2.49 -1.28; O -2.08 1.03 2.11; O -1.12 3.24 0.54"}, "cell's_gap_eV": {"r²SCAN": 1.01, "HSE06": 2.14, "DD-PBE0": 2.84, "HISS": 3.02, "HSE06, relaxed": 2.17}, "calculated_static_permittivity_in_the_correction": 13.3, "charges": [{"charge": "+1", "starting_structures": "33", "it_is": "N bonded to an O", "bonds": ["O–N at 1.525 Å"], "its_anions": [{"atom": "O", "its_metals_(and_how_many_O_each_has)": "Zn at 1.99 Å (4 O), In at 2.21 Å (5 O), In at 2.27 Å (6 O)", "Bader_charge_e": -0.92}, {"atom": "N", "its_metals_(and_how_many_O_each_has)": "Zn at 2.01 Å (3 O), In at 2.20 Å (4 O), In at 2.23 Å (4 O)", "Bader_charge_e": -0.83}], "from_the_chosen_site_Å": 1.91, "film's_change": {"furthest_move": "O by 0.85 Å", "move_over_0.5_Å": "1 O and 1 Zn", "bonds_broken": "1 Zn–O"}, "atoms_within_3.5_Å_xyz": "O 0.04 -0.65 -0.39; N -0.04 0.65 0.39; Zn 0.81 0.12 2.13; Zn -0.79 -2.22 0.52; In 1.00 2.12 -0.91; In -1.97 1.62 -0.04; In -0.52 -0.40 -2.51; In 2.24 -1.16 -0.72; O -2.38 0.24 -1.58; O 2.40 -0.87 1.49; O 2.65 0.80 -1.26; O -1.63 -1.68 2.23; O 0.41 1.50 -3.00; O 1.33 -1.45 -2.78; O 0.73 2.07 2.71", "its_own_atoms'_wavenumbers_cm⁻¹": [757, 590, 501, 437, 389, 323], "formation_energy_eV": {"r²SCAN": 3.68, "HSE06": 3.9, "DD-PBE0": 4.22, "HISS": 4.52, "HSE06, relaxed": 3.9}, "of_which_the_images'_correction_in_r²SCAN_eV": 0.12, "to_add_for_a_free_energy_eV": {"against": "1 bar of N₂ and 0.2 bar of O₂", "100 °C": -0.04}}, {"charge": "0", "starting_structures": "8, of which 1 shared their charge with a band, or had no bond to hold it", "its_anions": [{"atom": "N", "its_metals_(and_how_many_O_each_has)": "Zn at 1.96 Å (3 O), In at 2.09 Å (4 O), In at 2.14 Å (4 O)", "Bader_charge_e": -1.09, "spin": 0.74}], "atoms_with_at_least_0.1_of_the_hole's_spin": [{"atom": "N", "its_metals_(and_how_many_O_each_has)": "Zn at 1.96 Å (3 O), In at 2.09 Å (4 O), In at 2.14 Å (4 O)", "Bader_charge_e": -1.09, "spin": 0.74, "is_the_defect's_own_atom": true}, {"atom": "O", "its_metals_(and_how_many_O_each_has)": "Zn at 1.87 Å (4 O), In at 2.06 Å (5 O), In at 2.09 Å (6 O)", "Bader_charge_e": -1.22, "spin": 0.11, "from_the_first_Å": 2.45, "is_the_defect's_own_atom": false}], "from_the_chosen_site_Å": 0.59, "film's_change": {"furthest_move": "O by 0.82 Å", "move_over_0.5_Å": "1 O and 1 Zn", "bonds_broken": "1 Zn–O"}, "atoms_within_3.5_Å_xyz": "N 0.00 0.00 0.00; Zn 0.90 -1.01 1.42; In -1.88 0.56 -0.71; In 1.10 1.00 -1.54; O 0.26 -2.11 -1.21; O 0.92 0.96 2.19; O -0.74 2.14 -1.93; O -2.26 -0.88 -2.21; O 2.50 -2.00 0.84; In -0.24 2.63 2.04; O 2.75 -0.34 -1.88; O 2.55 2.19 -0.60; Zn -0.64 -3.40 -0.19", "formation_energy_eV": {"r²SCAN": 4.24, "HSE06": 4.36, "DD-PBE0": 4.36, "HISS": 4.45, "HSE06, relaxed": 4.34}}, {"charge": "−1", "starting_structures": "20", "it_is": "a nitride ion", "its_anions": [{"atom": "N", "its_metals_(and_how_many_O_each_has)": "Zn at 2.01 Å (3 O), In at 2.07 Å (4 O), In at 2.09 Å (4 O), In at 2.19 Å (4 O)", "Bader_charge_e": -1.46}], "from_the_chosen_site_Å": 0.08, "film's_change": {"furthest_move": "In by 0.22 Å"}, "atoms_within_3.5_Å_xyz": "N 0.00 0.00 0.00; Zn 0.96 -1.33 1.15; In -1.83 0.06 -0.98; In 1.10 0.40 -1.73; In -0.12 1.71 1.36; O 1.16 0.37 2.25; O -0.73 1.67 -2.22; O 0.31 -2.54 -1.35; O -2.11 1.10 2.11", "its_own_atoms'_wavenumbers_cm⁻¹": [672, 557, 459], "highest_filled_Kohn–Sham_level,_where_it's_over_the_valence_edge_and_lies_at_the_defect,_from_the_conduction_edge_eV": {"r²SCAN": -0.48, "HSE06": -1.38, "DD-PBE0": -2.08, "HISS": -2.15, "HSE06, relaxed": -1.46}, "formation_energy_eV": {"r²SCAN": 4.32, "HSE06": 4.05, "DD-PBE0": 3.75, "HISS": 3.84, "HSE06, relaxed": 4.02}, "of_which_the_images'_correction_in_r²SCAN_eV": 0.12, "to_add_for_a_free_energy_eV": {"against": "1 bar of N₂ and 0.2 bar of O₂", "100 °C": -0.04}}], "between_the_charges'_forms_in_r²SCAN_Å": {"+1 and 0": 1.3, "+1 and −1": 1.8, "0 and −1": 0.5}, "levels_from_the_conduction_edge_eV": {"(+1/−1)": {"r²SCAN": 0.32, "HSE06": 0.08, "DD-PBE0": -0.23, "HISS": -0.34, "HSE06, relaxed": 0.06}, "(+1/0)": {"r²SCAN": 0.55, "HSE06": 0.46, "DD-PBE0": 0.14, "HISS": -0.08, "HSE06, relaxed": 0.44}, "(0/−1)": {"r²SCAN": 0.08, "HSE06": -0.31, "DD-PBE0": -0.61, "HISS": -0.61, "HSE06, relaxed": -0.33}}, "those_levels_over_the_valence_edge_eV": {"(+1/−1)": {"r²SCAN": 1.33, "HSE06": 2.21, "DD-PBE0": 2.61, "HISS": 2.68, "HSE06, relaxed": 2.23}, "(+1/0)": {"r²SCAN": 1.56, "HSE06": 2.6, "DD-PBE0": 2.99, "HISS": 2.94, "HSE06, relaxed": 2.62}, "(0/−1)": {"r²SCAN": 1.09, "HSE06": 1.82, "DD-PBE0": 2.23, "HISS": 2.41, "HSE06, relaxed": 1.85}}, "correlation_energy_U,_the_second_electron's_level_less_the_first's_eV": {"r²SCAN": -0.47, "HSE06": -0.78, "DD-PBE0": -0.76, "HISS": -0.53, "HSE06, relaxed": -0.77}, "stablest_of_these_charges_at_the_conduction_edge,_before_any_hop": {"r²SCAN": "+1", "HSE06": "+1", "DD-PBE0": "−1", "HISS": "−1", "HSE06, relaxed": "+1"}, "those_methods_agree_on_it": false, "formation_energy_of_this_site's_bare_vacancy,_before_any_settling_elsewhere,_by_charge_eV": {"+2": {"r²SCAN": 1.76, "HSE06": 2.09, "DD-PBE0": 2.72, "HISS": 3.15, "HSE06, relaxed": 2.09}, "0": {"r²SCAN": 2.72, "HSE06": 2.6, "DD-PBE0": 2.61, "HISS": 3.06, "HSE06, relaxed": 2.58}}, "energy_of_filling_it_from_½N₂,_with_electrons_at_the_conduction_edge_eV": {"from charge 0 to −1": {"r²SCAN": 1.6, "HSE06": 1.46, "DD-PBE0": 1.14, "HISS": 0.78, "HSE06, relaxed": 1.43}, "from charge +2 to −1": {"r²SCAN": 2.56, "HSE06": 1.96, "DD-PBE0": 1.03, "HISS": 0.69, "HSE06, relaxed": 1.92}}, "note_on_the_runs": "A run of rough relaxations has up to four, with the time of all and the steps of the longest.", "run_times": ["rough r²SCAN relaxations of a search, in our DFT code, 26 runs (153 atoms): 59 to 1,037 s each on 4 vCPUs (AMD EPYC, Intel Xeon).", "relaxations with a learned potential, and not DFT, 2 runs (153 atoms): 4 to 7 s each on one shared H100.", "r²SCAN relaxation and single point, in our DFT code, 6 runs (153 atoms): 177 to 465 s each on 8 vCPUs (AMD EPYC, Intel Xeon).", "single points in HSE06, DD-PBE0, HISS, with the search for lower states, in our DFT code, 3 runs (153 atoms): 45 to 88 s each on one H100.", "HSE06 relaxation and single point, in our DFT code, 3 runs (153 atoms): 26 to 37 s each on one H100.", "r²SCAN force constants by finite differences, in our DFT code, 3 runs (153 atoms): 235 to 871 s each on 8 vCPUs (AMD EPYC, Intel Xeon).", "the molecule N₂ in each method, with its modes, in our DFT code (2 atoms): 166 s on 8 vCPUs (AMD EPYC).", "the molecule O₂ in each method, in our DFT code (2 atoms): 72 s on one H200.", "rough r²SCAN relaxations of a search, in our DFT code (153 atoms): 53 s on 8 vCPUs (AMD EPYC).", "single points in HSE06, DD-PBE0, HISS, with the search for lower states, in our DFT code (153 atoms): 40 s on one H200.", "HSE06 relaxation and single point, in our DFT code (153 atoms): 17 s on one H200.", "single points in r²SCAN, HSE06, DD-PBE0, HISS, with the search for lower states, in our DFT code (153 atoms): 93 s on one H200.", "single points in HSE06, with the search for lower states, in our DFT code (153 atoms): 32 s on one H200."]}